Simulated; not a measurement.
{"formula": "ScInTeO6", "space_group": "P-31c", "property": "infrared spectrum", "method": {"name": "r²SCAN, from the harmonic vibrations at Γ and the Born charges", "program": "dft", "known_error": "In our tests of r²SCAN on 200 measured infrared and Raman lines of 41 crystals, half of the frequencies were within 1.6% and nine in ten within 7%, soft ones worst, but no intensity was compared with a measurement."}, "notes": ["By symmetry, the optical modes are 3A1g + 8Eg, seen in Raman spectra alone; 5A2u + 9Eu, seen in infrared spectra alone; and 4A1u + 5A2g, seen in neither.", "Only a few kinds of bond are examined in naming a mode's motion, so it may also stretch others.", "The lines are at their harmonic, transverse frequencies. Stability away from Γ wasn't calculated. Intensities are areas, averaged over directions and for a mole of the formula as it's written. A relative one has the largest as 100, and is null where symmetry forbids the line. Brackets give the direction of the field that is absorbed. Only the main shares of the kinetic energy are given.", "The values leave out spin–orbit coupling.", "The remaining notes are on the crystal's structure and ground state.", "The gap in r²SCAN is typically 20 to 30% too narrow, by our tests."], "structure": {"cell": {"a": 5.261, "c": 9.054}, "sites": [["Sc", "2c", "1/3", "2/3", 0.25], ["In", "2b", 0, 0, 0], ["Te", "2d", "2/3", "1/3", 0.25], ["O", "12i", 0.0244, 0.363, 0.633]], "relaxed_in": "r²SCAN", "starting_structure": "a calculated one from the Alexandria database"}, "values": {"infrared_active_lines": 14, "strongest_line_cm-1": 445, "its_intensity_km_per_mol": 1966, "total_intensity_km_per_mol": 7343, "highest_polar_longitudinal_frequency_cm-1": 742, "lines": [{"frequency_cm-1": 113, "symmetry": "Eg", "relative_intensity": null, "raman_active": true, "kinetic_energy": "Te 50%, O 32%, Sc 18%"}, {"frequency_cm-1": 126, "symmetry": "A2g", "relative_intensity": null, "raman_active": false, "kinetic_energy": "Te 46%, Sc 44%"}, {"frequency_cm-1": 128, "symmetry": "A2u (∥ c)", "relative_intensity": 11, "raman_active": false, "kinetic_energy": "In 30%, O 26%, Te 24%"}, {"frequency_cm-1": 140, "symmetry": "Eu (⊥ c)", "relative_intensity": 0, "raman_active": false, "kinetic_energy": "In 92%"}, {"frequency_cm-1": 166, "symmetry": "A2g", "relative_intensity": null, "raman_active": false, "kinetic_energy": "Sc 38%, O 31%, Te 31%"}, {"frequency_cm-1": 172, "symmetry": "A2u (∥ c)", "relative_intensity": 4, "raman_active": false, "kinetic_energy": "Sc 51%, In 27%, O 17%"}, {"frequency_cm-1": 188, "symmetry": "A1u", "relative_intensity": null, "raman_active": false, "kinetic_energy": "In 98%"}, {"frequency_cm-1": 188, "symmetry": "Eu (⊥ c)", "relative_intensity": 13, "raman_active": false, "kinetic_energy": "In 69%, Te 15%"}, {"frequency_cm-1": 215, "symmetry": "Eu (⊥ c)", "relative_intensity": 0, "raman_active": false, "kinetic_energy": "O 90%"}, {"frequency_cm-1": 267, "symmetry": "Eg", "relative_intensity": null, "raman_active": true, "kinetic_energy": "O 88%"}, {"frequency_cm-1": 294, "symmetry": "A2u (∥ c)", "relative_intensity": 0, "raman_active": false, "kinetic_energy": "O 66%, Te 20%"}, {"frequency_cm-1": 323, "symmetry": "Eu (⊥ c)", "relative_intensity": 60, "raman_active": false, "kinetic_energy": "O 75%, Sc 22%"}, {"frequency_cm-1": 328, "symmetry": "A2g", "relative_intensity": null, "raman_active": false, "kinetic_energy": "O 90%"}, {"frequency_cm-1": 346, "symmetry": "Eg", "relative_intensity": null, "raman_active": true, "kinetic_energy": "O 68%, Sc 31%"}, {"frequency_cm-1": 356, "symmetry": "Eu (⊥ c)", "relative_intensity": 0, "raman_active": false, "kinetic_energy": "Sc 49%, Te 32%, O 17%"}, {"frequency_cm-1": 362, "symmetry": "Eg", "relative_intensity": null, "raman_active": true, "kinetic_energy": "O 35%, Sc 35%, Te 30%"}, {"frequency_cm-1": 372, "symmetry": "A1u", "relative_intensity": null, "raman_active": false, "kinetic_energy": "O 100%"}, {"frequency_cm-1": 406, "symmetry": "A1g", "relative_intensity": null, "raman_active": true, "kinetic_energy": "O 100%"}, {"frequency_cm-1": 444, "symmetry": "Eg", "relative_intensity": null, "raman_active": true, "kinetic_energy": "O 92%"}, {"frequency_cm-1": 445, "symmetry": "Eu (⊥ c)", "relative_intensity": 100, "raman_active": false, "kinetic_energy": "O 90%"}, {"frequency_cm-1": 476, "symmetry": "A2u (∥ c)", "relative_intensity": 39, "raman_active": false, "kinetic_energy": "O 77%, Sc 15%"}, {"frequency_cm-1": 501, "symmetry": "Eu (⊥ c)", "relative_intensity": 69, "raman_active": false, "kinetic_energy": "O 92%"}, {"frequency_cm-1": 504, "symmetry": "Eg", "relative_intensity": null, "raman_active": true, "kinetic_energy": "O 94%"}, {"frequency_cm-1": 505, "symmetry": "A2g", "relative_intensity": null, "raman_active": false, "kinetic_energy": "O 88%"}, {"frequency_cm-1": 562, "symmetry": "Eg", "relative_intensity": null, "raman_active": true, "kinetic_energy": "O 98%", "motion": "stretches Te–O"}, {"frequency_cm-1": 575, "symmetry": "A1g", "relative_intensity": null, "raman_active": true, "kinetic_energy": "O 100%"}, {"frequency_cm-1": 588, "symmetry": "A1u", "relative_intensity": null, "raman_active": false, "kinetic_energy": "O 99%"}, {"frequency_cm-1": 594, "symmetry": "Eu (⊥ c)", "relative_intensity": 14, "raman_active": false, "kinetic_energy": "O 99%", "motion": "stretches Te–O"}, {"frequency_cm-1": 602, "symmetry": "A2u (∥ c)", "relative_intensity": 40, "raman_active": false, "kinetic_energy": "O 89%", "motion": "stretches Te–O"}, {"frequency_cm-1": 631, "symmetry": "Eg", "relative_intensity": null, "raman_active": true, "kinetic_energy": "O 93%", "motion": "stretches Te–O"}, {"frequency_cm-1": 662, "symmetry": "Eu (⊥ c)", "relative_intensity": 21, "raman_active": false, "kinetic_energy": "O 94%", "motion": "stretches Te–O"}, {"frequency_cm-1": 699, "symmetry": "A1u", "relative_intensity": null, "raman_active": false, "kinetic_energy": "O 99%", "motion": "stretches Te–O"}, {"frequency_cm-1": 704, "symmetry": "A1g", "relative_intensity": null, "raman_active": true, "kinetic_energy": "O 100%", "motion": "stretches Te–O"}, {"frequency_cm-1": 730, "symmetry": "A2g", "relative_intensity": null, "raman_active": false, "kinetic_energy": "O 82%", "motion": "stretches Te–O"}]}, "ground_state": {"method": "r²SCAN", "program": "dft", "energy_above_hull_meV_per_atom": 72, "magnetic_order": "none"}, "notes_on_the_results": {"notes": ["The Born charges, as means over directions and each element's atoms, are 3.79 for Sc, 3.85 for In, 5.08 for Te and −2.12 for O. A line's dipole needn't follow from the mean Born charges, since their principal values run from 2.67 to 4.35 for Sc and from −2.67 to −1.22 for O."]}, "run_times": {"this_property": ["r²SCAN DFPT Γ-point phonons, permittivity and Born charges with their ground state (18 atoms, 75 k-points, further k-points of its own for the field's response): 37 s on 16 vCPUs (Intel Xeon)."]}}